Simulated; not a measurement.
{"formula": "TaFe2Ru", "space_group": "P4mm", "property": "plasma frequency and Fermi velocity", "method": {"name": "r²SCAN", "program": "The DFT code and BoltzTraP2 26.3.1", "known_error": "In our tests on 28 metals, its plasma frequencies missed the measured ones by 13% in the median and were mostly too high, most of all in the magnets Fe and FeSn, at 1.7 and 2.6 times the measured."}, "notes": ["BoltzTraP2 interpolated the bands from 2156 irreducible k-points. The sums over the Fermi surface are at 300 K, without spin–orbit coupling. The plasma frequency is Drude's, unscreened. All electrons are taken to have one mean free path λ, which isn't calculated. Correlations that make electrons heavier are left out.", "These are the figures of the magnetic order that is given, and can change much with that order.", "The remaining notes are on the crystal's structure and ground state.", "r²SCAN puts the magnetic metals Cr, Fe and Co too low in energy beside many of their compounds, so one that has been made can seem unstable, most of all where that element is among its competing phases.", "r²SCAN can give a metal moments that are too large, or that the real one lacks, and can choose the wrong order."], "values": {"plasma_frequency_eV": 2.67, "rms_fermi_velocity_1e5_m_per_s": 3.97, "resistivity_times_mean_free_path_1e-16_ohm_m2": 29.8, "lowest_plasma_frequency_eV": 2.55, "highest_plasma_frequency_eV": 2.72, "resistivity_times_mean_free_path_along_best_axis_1e-16_ohm_m2": 28.1, "resistivity_times_mean_free_path_along_worst_axis_1e-16_ohm_m2": 33.9, "spin_polarisation_of_current_percent": -13}, "structure": {"cell": {"a": 3.064, "c": 5.886}, "sites": [["Ta", "1a", 0, 0, 0], ["Fe", "1a", 0, 0, 0.4804], ["Fe", "1b", 0.5, 0.5, 0.257], ["Ru", "1b", 0.5, 0.5, 0.7399]], "relaxed_in": "r²SCAN", "starting_structure": "a calculated one from the Alexandria database"}, "ground_state": {"method": "r²SCAN", "program": "dft", "energy_above_hull_meV_per_atom": 52, "magnetic_order": "ferromagnetic"}, "notes_on_the_results": {"notes": ["The plasma frequency is 2.72 eV in the ab plane and 2.55 along c, with a root mean square of 2.67.", "The resistivity times λ is 28.1 × 10⁻¹⁶ Ω m² in the ab plane and 33.9 along c, with a harmonic mean of 29.8.", "The mean plasma frequency is 1.76 eV for the majority spin and 2.00 eV for the minority spin, which add in squares. In these sums the two spins have 0.13 and 0.11 states per eV and atom, with root-mean-square velocities of 3.62 and 4.32 × 10⁵ m/s. With one relaxation time, the current's spin polarisation is 13%, in favour of the minority spin."]}, "run_times": {"this_property": ["r²SCAN single point with band energies (4 atoms, 3,600 k-points, bands at 135 k-points, spin-polarised): 64 s on 4 vCPUs (Intel Xeon).", "r²SCAN single point with band energies, 8 runs (4 atoms, 3,600 k-points, spin-polarised): from 8 s (bands at 324 k-points) to 40 s (bands at 719 k-points) on 16 vCPUs, summing to 2.7 min.", "BoltzTraP2, band interpolation and Boltzmann transport, 4 runs (4 atoms, 10 bands): from 5 s (135 irreducible k-points) to 35 s (2,156 irreducible k-points) on 4 vCPUs (AMD EPYC), summing to 54 s.", "Together these used 51 vCPU-minutes."]}}